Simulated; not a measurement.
{"formula": "Sr2CuZnO2Se2", "space_group": "P3m1", "property": "lattice thermal conductivity", "of": {"temperature_K": 300}, "method": {"name": "the phonons' Boltzmann equation with three-phonon, four-phonon and isotope scattering but none by electrons or spins, and wave-like tunnelling between branches, on forces from r²SCAN", "program": "The DFT code, phono3py 4.13 and FourPhonon 1.3, with our own scripts for the force constants", "known_error": "In our test on six metals, against the lattice's part in published calculations that have the electrons' scattering, three came within 15% and three were about 2 to 4 times too high, and four carbides and nitrides that we checked for their high values were 4 to 9 times too high."}, "notes": ["The crystal is taken as perfectly ordered, and any mixing of its elements on one kind of site, as in a solid solution, would usually lower the conductivity, and greatly if their masses differ widely.", "The conductivity is a mean over directions, for the perfect lattice as it is at 0 K, whether or not that survives to this temperature.", "The force constants were fitted to the forces in 162 randomly displaced supercells, without the long-range forces of Born charges, which need a gap.", "The forces are those of the ferromagnetic state that was calculated, at 0 K. Heat that the spins carry is left out, and so is their scattering of phonons. That scattering would lower the lattice's part, above all where the spins are disordered.", "In r²SCAN the crystal has no gap, or one of under 0.1 eV. Heat that electrons carry, which is most of a good metal's, is left out, and so is their scattering of phonons. In our test, InAs, InSb and black phosphorus, whose calculated gaps are under 0.1 eV, came within 13% of their measured conductivities. Cu, TiC and θ-TaN came within 15% of the lattice's part in published calculations that have that scattering, but W was 4 times as high. Al was about 2 to 3.5 times as high as published even without it. TiN, HfN, TaC and NbC, which were checked for their high values, were 4 to 9 times as high as published lattice parts.", "The strongest bonds set the cubic forces' share, which says little of a loosely held atom.", "The carriers' medians are weighted by the heat that each mode carries, and that of the free path needn't be the product of the other two. These medians follow whichever modes still carry the heat, so more scattering can raise them.", "The carriers' speed along a direction is only its part that way, and the figures that name no direction are of the mean.", "Branches are counted from the lowest at each wavevector.", "The phonons' mesh has 1,445 wavevectors, and a listed mode's share of the heat is that of all its equivalent wavevectors together. The modes nearest Γ also stand for the longer waves that the mesh misses, so their shares, and those of the lowest frequencies, depend on the mesh.", "Tunnelling between branches is in the conductivity, and is left out of the shares of the heat and of the medians.", "An element's sites are numbered in the order in which the structure lists them.", "The heat capacity and the diffusivity too are the vibrations' alone.", "The supercells' electrons are smeared by 0.2 eV, which weakens any anomaly that comes from the Fermi surface.", "Wavevectors q are in the reciprocal axes of the conventional cell.", "The remaining notes are on the crystal's structure and ground state.", "r²SCAN binds monovalent Cu in oxides too weakly against divalent Cu and the metal, by about 0.1 eV for each Cu atom in our test against measurement. So it makes Cu₂O unstable against CuO and Cu, though the real one is stable."], "caution": "The crystal's structure or ground state is in some doubt; see the notes after the results.", "values": {"conductivity_W_per_m_K": 3.8, "conductivity_by_axis_W_per_m_K": {"a": 4.8, "b": 4.8, "c": 1.8}, "isotopically_pure_conductivity_W_per_m_K": 3.8, "conductivity_in_100_nm_grains_W_per_m_K": 2.8, "conductivity_by_axis_within_one_100_nm_grain_W_per_m_K": {"a": 3.6, "b": 3.6, "c": 1.2}, "frequency_below_which_heat_is_carried_in_100_nm_grains_cm-1": {"50%": 66, "90%": 134}, "percent_of_heat_by_the_lowest_three_branches_in_100_nm_grains": 48, "lattice_thermal_diffusivity_mm2_per_s": 2.0, "isochoric_heat_capacity_MJ_per_m3_K": 1.86, "heat_carriers": {"median_free_path_nm": 18, "median_speed_km_per_s": 1.9, "median_lifetime_ps": 8.9, "percent_of_heat_capacity_that_carries_half_the_heat": 2.5}, "heat_carriers_along_the_best_direction": {"median_speed_km_per_s": 1.4, "median_lifetime_ps": 8.0, "percent_of_heat_capacity_that_carries_half_the_heat": 2.2}, "heat_carriers_along_the_worst_direction": {"median_speed_km_per_s": 1.6, "median_lifetime_ps": 15, "percent_of_heat_capacity_that_carries_half_the_heat": 0.31}, "frequency_below_which_heat_is_carried_cm-1": {"50%": 54, "90%": 121}, "percent_of_heat_by_frequency_cm-1": {"0 to 20": 11, "20 to 40": 22, "40 to 60": 22, "60 to 80": 17, "80 to 100": 10, "100 to 120": 8, "120 to 140": 5, "140 to 160": 2, "over 160": 4}, "percent_of_heat_by_branch": {"1": 20, "2": 19, "3": 19, "4": 7, "5": 7, "6": 3, "7 to 24": 25}, "modes_that_carry_the_most_heat": [{"branch": 3, "at": "q = (1/17, 0, 0)", "equivalent_wavevectors": 6, "frequency_cm-1": 26, "speed_km_per_s": 4.5, "lifetime_ps": 50, "percent_of_heat": 5.0}, {"branch": 1, "at": "q = (1/17, 0, 0)", "equivalent_wavevectors": 6, "frequency_cm-1": 13, "speed_km_per_s": 2.2, "lifetime_ps": 150, "percent_of_heat": 3.8}, {"branch": 3, "at": "q = (1/17, 1/17, 0)", "equivalent_wavevectors": 6, "frequency_cm-1": 43, "speed_km_per_s": 4.1, "lifetime_ps": 28, "percent_of_heat": 1.8}, {"branch": 2, "at": "q = (0, 1/17, 1/5)", "equivalent_wavevectors": 6, "frequency_cm-1": 19, "speed_km_per_s": 2.3, "lifetime_ps": 62, "percent_of_heat": 1.5}, {"branch": 2, "at": "q = (1/17, 0, 1/5)", "equivalent_wavevectors": 6, "frequency_cm-1": 19, "speed_km_per_s": 2.3, "lifetime_ps": 59, "percent_of_heat": 1.4}, {"branch": 3, "at": "q = (1/17, 0, 1/5)", "equivalent_wavevectors": 6, "frequency_cm-1": 34, "speed_km_per_s": 4.1, "lifetime_ps": 18, "percent_of_heat": 1.4}, {"branch": 3, "at": "q = (0, 1/17, 1/5)", "equivalent_wavevectors": 6, "frequency_cm-1": 34, "speed_km_per_s": 4.2, "lifetime_ps": 16, "percent_of_heat": 1.3}, {"branch": 2, "at": "q = (1/17, 0, 0)", "equivalent_wavevectors": 6, "frequency_cm-1": 13, "speed_km_per_s": 2.3, "lifetime_ps": 46, "percent_of_heat": 1.3}], "heat_capacity_weighted_anharmonic_linewidth_percent_of_frequency": 1.8, "cubic_forces_at_classical_thermal_displacements_percent_of_harmonic": 24, "four_phonon_percent_of_heat_carrying_phonons_scattering": 12, "tunnelling_percent_of_conductivity": 2}, "structure": {"cell": {"a": 4.001, "c": 11.68}, "sites": [["Sr", "1a", 0, 0, 0], ["Sr", "1b", "1/3", "2/3", 0.4915], ["Cu", "1c", "2/3", "1/3", 0.219], ["Zn", "1c", "2/3", "1/3", 0.7139], ["O", "1c", "2/3", "1/3", 0.057], ["O", "1c", "2/3", "1/3", 0.5519], ["Se", "1a", 0, 0, 0.2851], ["Se", "1b", "1/3", "2/3", 0.7942]], "relaxed_in": "r²SCAN", "starting_structure": "a calculated one from the Open Quantum Materials Database"}, "ground_state": {"method": "r²SCAN", "program": "dft", "energy_above_hull_meV_per_atom": 53, "magnetic_order": "ferromagnetic", "kind_of_order_is_decided_in_this_method": false}, "notes_on_the_results": {"notes": ["The conductivity would be 16% higher without four-phonon scattering, and 6% lower in the relaxation-time approximation.", "Our own correction for the longest sound waves, which phono3py's mesh samples poorly, gives 8% of the conductivity.", "The grains' walls are taken to scatter every phonon. The conductivity in grains includes 0.09 W/(m K) of tunnelling, which was calculated again with the walls' scattering added to the modes' widths. The values by axis within one grain include tunnelling.", "By the fitted force constants, the lowest optical mode at Γ is 52 cm⁻¹, moving the atoms mostly perpendicular to c, with 39% of its kinetic energy on Se (21% on Se1 and 18% on Se2), 22% on Cu, 18% on Zn and 17% on Sr (11% on Sr2); and the lowest mode of the waves that double the cell, at A, is 31 cm⁻¹, moving the atoms mostly perpendicular to c, with 33% of its kinetic energy on Sr (31% on Sr2), 33% on Se (27% on Se2) and 24% on Zn. Under 40 cm⁻¹ the fit can be off by tens of cm⁻¹, and can hide a weak instability. A mode can be low because its atoms are heavy, so these shares needn't show which atom is held most loosely.", "A separate calculation of its harmonic spectrum, by frozen waves, found no imaginary mode at its own wavevectors.", "The remaining notes are on the crystal's structure and ground state.", "The magnetic order is undecided, since the lowest states are too close to rank with confidence. DFT often gives a metal weak moments that the real one lacks, so this one's may not be real."]}, "run_times": {"this_property": ["Drawing of randomly displaced supercells: 1 s on 4 vCPUs (Intel Xeon).", "r²SCAN single point, 174 runs (spin-polarised): from 17 s (24 atoms, 36 k-points) to 97 s (40 atoms, 54 k-points) on 16 vCPUs, summing to 2.1 h.", "phono3py and FourPhonon, phonon Boltzmann transport with three-phonon scattering and randomly sampled four-phonon processes, after a fit of force constants to given forces (8 atoms, 1,445 three-phonon q-points): 5.5 min on 16 vCPUs (AMD EPYC).", "Together these used 36 vCPU-hours."]}}